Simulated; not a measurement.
{"step": "HfCpCl3* + H* → HfCl3* + CpH*", "abbreviations": {"CpH": "cyclopentadiene, C5H6", "Cp": "cyclopentadienyl, C5H5"}, "face": "HfN(100)", "about": "Part of a network of reactions for the thermal atomic layer deposition of HfN on itself. The slab was cut from the crystal at rev-vdW-DF2's lattice (a = 4.529 Å), and is 6.9 Å thick, with its lowest 50% of atoms held and Hf and N outermost. In rev-vdW-DF2 it had the lowest surface energy of 6 endings with the film's own formula, of 6 low-index faces that aren't polar, each in its smallest cell. In rev-vdW-DF2's tests of this slab with Cl, CO and an adatom, a finer k-mesh than the energies' moved an energy of adsorption by up to 0.02 eV (1.1%), a wider cell (where the site was the same) by 0.01 eV (0.6%), and more held layers by 0.07 eV (3.0%), where the percentages are of those energies' mean size. Its low work function can bring the program's warning of density in the vacuum, but 7.5 Å more vacuum moved the energies of NH₃, NH₂ and Br by at most 0.001 eV (0.1% of their binding). Vibrations are taken on a rigid slab, so by the reduced mass the stretch of a bond to one of its N, other than H's, can be a quarter or more too low.", "method": "Plane-wave PAW DFT in our DFT code. rev-vdW-DF2 made the structures and vibrations, from starts that learned potentials proposed, and r²SCAN+rVV10, optB88-vdW and RPBE are single points on those structures. optB88-vdW is close kin to rev-vdW-DF2, so their agreement shows little, and RPBE has no dispersion, so it binds large fragments too weakly. A star marks what is adsorbed. Each fragment is alone in its cell on a clean face, where a film that grows is crowded and rough. Energies are electronic, with no zero-point energy unless they say so. The slab is Hf40N40, with its lowest 40 atoms held, in a cell of 1.03 nm² by 25 Å, with a dipole correction. Its k-mesh is 2×2 shifted for structures and 3×3 for energies, which are extrapolated from a Gaussian smearing of 0.2 eV. Each energy had a search for lower electronic states. rev-vdW-DF2's also tested for a magnet, and the other methods have spin only where it found one. Wavenumbers are with the slab held still, so by the reduced mass the stretch of a bond to one of its atoms is too low, by up to about half where that atom is much the lighter. Reactants and products are each at their lowest found, and apart, from runs that aren't among those timed here. For a metal complex that any cycle doses, a whole silane, H2, O2, O3 and N2O, that is only among the forms in which it lands from the gas. Atoms count as bonded within 1.22 times the sum of their covalent radii plus 0.1 Å, and hollows of different stacking aren't told apart.", "search": "The learned potential PET-MAD began 32 scans, and refined the lowest, which it also tried at 24 other places. Another learned potential climbed from 32 copies of the lowest tops. DFT tried 2 of the lowest paths, and a lower one may exist. Moves between sites and conformers are taken to be faster than the step. One calculator jumped between all these structures, which is the likely cause of any warning on its trajectory's energy.", "known_errors": ["Against 15 barriers of small molecules on Ru, Rh, Ir and NiAl, derived from measurements (three are those of functionals that match molecular beams, one of them RPBE), the mean absolute error was 0.41 eV (46% of the mean size) in rev-vdW-DF2, 0.50 (55%) in r²SCAN+rVV10, 0.35 (39%) in optB88-vdW and 0.16 (18%) in RPBE. On average rev-vdW-DF2 put the 7 from the gas 0.56 eV (77%) too low, the 5 splittings on the surface 0.29 eV (31%) too low and the 3 recombinations 0.28 eV (22%) too high. In rev-vdW-DF2, 29 differences between them of over 0.2 eV (0.87 on average) were 58% off, and 86% had the right sign. So rev-vdW-DF2 missed our pass mark (0.2 eV and 25%, with differences under 50% off and 85% right in sign). RPBE met it. Trends between faces are barely tested. No measured case had a halogen, a precursor or a large ligand, or was on Mo or a silicide.", "In all 26 whole reactions that were checked against tabulated enthalpies (of metal halides, carbonyls and RuO₄), all four methods put the way from the gaseous precursor to the film too far uphill, by a mean 1.6 to 1.9 eV a molecule (47% to 57% of the mean size). Their spread doesn't show this error, and how it's shared among the steps is unknown.", "A random 162 steps were searched again on PET-MAD alone, about three times as hard and from another seed. In rev-vdW-DF2 its top was over 0.1 eV lower (about 14% of a typical barrier) in 24, and that much higher in 11. Only 10 of the lower ones were converged saddles that lead to the products, and those were at most 0.5 eV lower.", "As a test of the program alone, VASP made r²SCAN+rVV10 single points on the same structures for 1099 steps of smaller fragments without spin. Its barriers differed from our DFT code's by a mean 0.004 eV (0.6% of their mean size), and by at most 0.03."], "outcome": "The top is a saddle that was converged on DFT's forces, with a negative curvature along its mode. DFT relaxations from its two sides gave the structures before and after it. Those could stop at 0.05 eV/Å, so either may be a shelf and no true minimum. It's the highest point of a path of several stages, not all of which DFT followed.", "top_above_the_reactants_eV": {"rev-vdW-DF2": 1.54, "r²SCAN+rVV10": 1.71, "optB88-vdW": 1.55, "RPBE": 1.55, "range": "0.17 eV, 11% of their mean size (0.17 eV without RPBE)"}, "reaction_energy_eV": {"rev-vdW-DF2": 1.07, "r²SCAN+rVV10": 0.95, "optB88-vdW": 1.02, "RPBE": 1.1, "range": "0.15 eV, 14% of their mean size (0.12 eV without RPBE)", "signs": "agree"}, "rates": {"about": "By transition-state theory, at kT/h over the highest in free energy of the top and the two sides, with no tunnelling, diffusion or count of equivalent paths. Where two fragments meet, a constant is per site, and is to be multiplied by both coverages. The adsorbate's atoms vibrate harmonically on a rigid slab, with imaginary modes and those under 50 cm⁻¹ raised to that, which understates the entropy of what is loosely bound.", "°C": [200, 300, 400], "forward": {"rev-vdW-DF2_zero_point_change_to_the_top_eV": -0.09, "rev-vdW-DF2_prefactor_over_the_top_at_300_°C_per_s": "6.1e+12", "log10_rate_constant_per_s": {"rev-vdW-DF2": [-2.7, 0.0, 2.0], "r²SCAN+rVV10": [-4.5, -1.5, 0.7], "optB88-vdW": [-2.8, -0.1, 1.9], "RPBE": [-2.9, -0.1, 1.9], "range": [1.8, 1.5, 1.3], "range_without_RPBE": [1.8, 1.5, 1.3]}}, "backward": {"rev-vdW-DF2_zero_point_change_to_the_top_eV": -0.13, "rev-vdW-DF2_prefactor_over_the_top_at_300_°C_per_s": "1.0e+13", "log10_rate_constant_per_s": {"rev-vdW-DF2": [9.4, 10.1, 10.6], "r²SCAN+rVV10": [6.3, 7.5, 8.4], "optB88-vdW": [8.7, 9.5, 10.1], "RPBE": [9.5, 10.2, 10.7], "range": [3.2, 2.7, 2.3], "range_without_RPBE": [3.1, 2.6, 2.2]}}}, "in_rev-vdW-DF2": {"apart": {"HfCpCl3*": "Hf to 4 Hf and 1 N; C to 1 Hf; Cl to 1 Hf (×3)", "H*": "H to 1 Hf", "HfCl3*": "Hf to 4 Hf and 1 N; Cl to 1 Hf (×3)", "CpH*": "C to 1 Hf (×4); H to 1 Hf"}, "along_the_path": {"before": {"eV_against_the_top_on_the_structures_mesh": -1.56, "parting_Hf1–C8_Å": 2.52, "forming_C2–H15_Å": 3.07, "bonded": "Hf to 4 Hf and 1 N; C to 1 Hf; Cl to 1 Hf (×3); H to 1 Hf"}, "top": {"eV_against_the_top_on_the_structures_mesh": 0.0, "parting_Hf1–C8_Å": 2.25, "forming_C2–H15_Å": 1.73, "bonded": "Hf to 4 Hf and 1 N; C to 1 Hf; Cl to 1 Hf (×3); H to 1 Hf"}, "after": {"eV_against_the_top_on_the_structures_mesh": -0.96, "parting_Hf1–C8_Å": 2.24, "forming_C2–H15_Å": 1.12, "bonded": "Hf to 4 Hf and 1 N; C to 1 Hf; Cl to 1 Hf (×3)"}}, "at_the_top": {"bonds_to_the_slab_Å": {"Hf1–N(s)": [2.19], "Hf1–Hf(s)": [3.12, 3.21, 3.27, 3.31], "C10–Hf(s)": [2.61], "Cl12–Hf(s)": [2.61], "Cl13–Hf(s)": [2.58], "Cl14–Hf(s)": [2.59], "H15–Hf(s)": [1.98]}, "own_bonds_Å": {"C2–C4": 1.43, "C4–C6": 1.37, "Hf1–C8": 2.25, "C6–C8": 1.44, "Hf1–C10": 2.54, "C2–C10": 1.48, "C8–C10": 1.53, "Hf1–Cl12": 2.52, "Hf1–Cl13": 2.54, "Hf1–Cl14": 2.5}, "bader_charge_e": -1.26, "bader_charges_e": {"Hf1": 1.92, "C2": -0.0, "C4": -0.02, "C6": -0.02, "C8": -0.35, "C10": -0.43, "Cl12": -0.71, "Cl13": -0.7, "Cl14": -0.69}, "work_function_eV": {"clean": 2.87, "with_it": 3.65}, "d_band_centre_of_the_bonded_atoms_when_clean_eV": 1.44, "largest_move_of_a_slab_atom_Å": 0.18, "wavenumbers_cm-1": "894i 61 63 74 92 111 125 137 138 144 172 185 209 216 225 253 264 274 315 470 522 662 672 734 763 799 820 881 892 959 1031 1048 1063 1088 1177 1207 1278 1293 1385 1497 2933 2999 3083 3095 3125", "structure_Å": "Hf1 0.00 0.00 2.25; C2 -2.96 2.19 2.91; H3 -3.98 2.39 2.58; C4 -2.41 2.69 4.13; H5 -2.63 3.67 4.55; C6 -1.57 1.75 4.67; H7 -1.03 1.86 5.61; C8 -1.48 0.58 3.84; H9 -1.60 -0.40 4.33; C10 -2.36 0.87 2.62; H11 -3.10 0.09 2.37; Cl12 2.24 -1.12 2.57; Cl13 -1.01 -2.32 2.54; Cl14 1.14 2.21 2.55; H15 -2.63 3.55 1.89; Hf(s) 1.10 1.97 -0.03; Hf(s) 2.13 -1.11 -0.04; Hf(s) -2.00 0.94 0.04; Hf(s) -0.95 -2.14 -0.03; N(s) 0.07 -0.08 0.06; Hf(s) -2.95 3.98 -0.02"}}, "run_times": ["a search for a fragment's poses with the learned potential PET-MAD (94 atoms): 861 s on 16 vCPUs (AMD EPYC).", "a search for a step's saddles with the learned potential PET-MAD (95 atoms): 2,141 s on 16 vCPUs (AMD EPYC).", "rev-vdW-DF2 search for a saddle and its ends in our DFT code, with the learned potential PET-MAD choosing the steps (95 atoms): 2,272 s on 16 vCPUs (Intel Xeon).", "rev-vdW-DF2 relaxation of a slab in our DFT code (80 atoms): 41 s on 16 vCPUs (AMD EPYC).", "rev-vdW-DF2 single point on a slab in our DFT code, with a search for lower electronic states, 3 runs (80 to 95 atoms): 50 to 641 s each on 16 vCPUs (AMD EPYC, Intel Xeon).", "r²SCAN+rVV10 single point on a slab in our DFT code, with a search for lower electronic states, 2 runs (80 to 95 atoms): 185 to 291 s each on 16 vCPUs (AMD EPYC, Intel Xeon).", "optB88-vdW single point on a slab in our DFT code, with a search for lower electronic states, 2 runs (80 to 95 atoms): 68 to 172 s each on 16 vCPUs (AMD EPYC, Intel Xeon).", "RPBE single point on a slab in our DFT code, with a search for lower electronic states, 2 runs (80 to 95 atoms): 60 to 127 s each on 16 vCPUs (AMD EPYC, Intel Xeon).", "searches for saddles and their ends with a learned potential, and not DFT (95 atoms): 10 s on one shared H100.", "rev-vdW-DF2 force constants of an adsorbate by finite differences in our DFT code, 3 runs (95 atoms): 971 to 1,919 s each on 16 vCPUs (Intel Xeon)."]}